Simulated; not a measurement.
{"formula": "HfP2S6", "space_group": "Fdd2", "property": "point defect", "of": {"defect": "S vacancy", "site": ["S", "16b", 0.0137, 0.2226, 0.9858]}, "method": {"name": "DD-RSH-CAM supercell at one k-point, with the atoms held where r²SCAN+rVV10 left them after a search in PBEsol, and corrected for its size", "program": "VASP 6.6.1, with our DFT code for the band gap and the permittivities, and pydefect 0.10.1 for the correction", "known_error": "Seven anion vacancies' levels were 0.2 eV from measured ones on average."}, "notes": ["VASP then ran DD-RSH-CAM on four of the defect's structures and on the perfect cell, with the atoms held. Those are the states that were stable in r²SCAN or might become so, and the hybrid hasn't tested any other charge. The valence-band top is the perfect cell's highest level, moved by r²SCAN's step from its k-point to the true top, and the gap of 4.0 eV is DD-RSH-CAM's by our DFT code. These values leave out spin–orbit coupling, which hardly changes the ground state's gap. DD-RSH-CAM's share of exact exchange falls from 100% at short range to 21% at long range, which is the inverse of the crystal's electronic permittivity, and is half way between at 0.4 Å. Where a band edge is made of d levels whose shell isn't full, DD-RSH-CAM's gap can be far too wide: by 1 to 3 eV in the monoxides from MnO to NiO (Liu et al., 2020, J. Phys.: Condens. Matter 32, 015502). In our tests it is 0.7 eV too wide in TiO₂, whose shell is empty, and in LiCoO₂, whose cobalt has no moment, it is 6.5 eV where HSE06 gives 4.2.", "The remaining notes are on the crystal's structure and ground state.", "The gap in r²SCAN+rVV10 is typically 20 to 30% too narrow, by our tests."], "caution": "Some of these results are doubtful; see the notes after them.", "values": {"host_band_gap_eV": 4.01, "stable_charges": null, "transition_levels": [{"charges": "+1/0", "above_valence_band_eV": 0.47, "below_conduction_band_eV": 3.54}, {"charges": "0/-2", "above_valence_band_eV": null, "below_conduction_band_eV": null}]}, "structure": {"cell": {"a": 7.678, "b": 11.352, "c": 21.563}, "sites": [["Hf", "8a", 0, 0, 0], ["P", "16b", 0.1121, 0.0615, 0.1615], ["S", "16b", 0.0137, 0.2226, 0.9858], ["S", "16b", 0.0091, 0.2254, 0.1694], ["S", "16b", 0.012, 0.2726, 0.331]], "relaxed_in": "r²SCAN+rVV10", "starting_structure": "a calculated one from the Materials Project"}, "ground_state": {"method": "r²SCAN+rVV10", "program": "our DFT code", "energy_above_hull_meV_per_atom": 0, "magnetic_order": "none"}, "notes_on_the_results": {"notes": ["From another starting structure this defect rearranged the whole cell, so a lower form exists, its energies are upper limits, and its levels may be wrong.", "Charges from +2 to −2 were calculated, in a supercell of 54 atoms whose images lie 11.4 Å apart. There, at one mean-value k-point, away from Γ, VASP relaxed ten defect structures with PBEsol, and then, with r²SCAN+rVV10, the best at each charge that the defect held. A relaxation stops, often at its first step in the second functional, once it is predicted to gain under 4 meV more in the first or 8 meV in the second, and that gain is counted. One that runs out of steps may have up to 50 meV left. The size correction (after Kumagai and Oba) uses a static permittivity of 5.4 to 10.0 by axis. Of three sites it is on the one that is lowest at a charge of 0, by 0.17 and 0.35 eV in PBEsol. Its other charges were started only there, and on another site its levels may differ.", "The study in r²SCAN has these doubts. At a charge of −2, but for the move of the conduction-band bottom to HSE06's, electrons are bound hardly more deeply than in the perfect crystal, if at all, and may lie on the host. So that charge isn't counted. Whether a charge more negative than 0 is stable isn't known, since that turns on an energy that this method can't give. The hybrid ran only on its structures, so a level beside a charge of −2 isn't settled here either.", "As the Fermi level rises through the gap, the defect's charge seems to go from +1 to 0, then −2. (+1/0) lies 0.47 eV above the valence-band top and 3.54 eV below the conduction-band bottom. (0/−2) isn't settled, and came out 3.35 eV above the valence-band top and 0.66 eV below the conduction-band bottom. It takes more than one electron at once (negative U), and there the charge −1 lies 0.11 eV higher.", "Counting from the valence-band top, the study from r²SCAN+rVV10's energies, in HSE06's gap of 3.2 eV, has (+1/0) at 0.17 eV; (0/−2) at 2.87 eV. That puts (+1/0) 3.07 eV and (0/−2) 0.38 eV below HSE06's conduction-band bottom. Not all of that study's levels are settled.", "At a charge of 0, its nearest P (at first 2.02 Å away) moves about 0.1 Å inwards. At a charge of +1, with one unpaired electron and 60% of the atoms' spin on one P and one S, its nearest P (at first 2.02 Å away) moves about 0.15 Å outwards. At a charge of −2, its nearest P (at first 2.02 Å away) moves about 0.05 Å inwards.", "Another form of this crystal is 4 meV per atom lower, so this one may be unstable to a distortion that this supercell can't hold.", "The remark that a lower form exists rests on a run at a charge of −4, beyond the charges that were calculated here. So a further charge may be stable, but that doesn't show a lower form at any of these."]}, "run_times": {"this_property": ["Our DFT code, r²SCAN DFPT permittivity and Born charges with their ground state (18 atoms, 32 k-points, further k-points of its own for the field's response): 76 s on 4 vCPUs (Intel Xeon Platinum 8488C).", "Our DFT code, RPA@r²SCAN dielectric matrix at one q-point with its ground state (18 atoms, 2 k-points, 1,960 empty bands, 150 eV screening cutoff): 80 s on 16 vCPUs (AMD EPYC).", "Our DFT code, DD-RSH-CAM single point (18 atoms, 24 k-points): 3.2 min on 16 vCPUs (AMD EPYC).", "Our DFT code, DD-RSH-CAM's screened stand-in single point with band energies (18 atoms, 24 k-points, bands at 4 k-points): 3.9 min on 16 vCPUs (AMD EPYC).", "Our DFT code, r²SCAN single point, 2 runs (18 atoms): 12 s (24 k-points) and 31 s (96 k-points) on 4 vCPUs (AMD EPYC).", "Our DFT code, r²SCAN single point with band energies, 2 runs (18 atoms, 24 k-points): 13 s (bands at 31 k-points) and 16 s (bands at 54 k-points) on 16 vCPUs (AMD EPYC).", "Our DFT code, r²SCAN single point with band energies, 2 runs (18 atoms): 20 s (24 k-points, bands at 10 k-points) and 27 s (63 k-points, bands at 4 k-points) on 4 vCPUs (AMD EPYC).", "Our DFT code, HSE06 single point with band energies (18 atoms, 24 k-points, bands at 4 k-points): 3.0 min on 16 vCPUs (AMD EPYC).", "Our DFT code, r²SCAN DFPT Γ-point phonons, permittivity and Born charges with their ground state (18 atoms, 32 k-points, further k-points of its own for the field's response): 75 s on 16 vCPUs (AMD EPYC).", "pydefect, finite-size charge corrections, 13 runs: 2 to 4 s each on 4 vCPUs, summing to 36 s.", "Its runs, timed or not, include those on the perfect crystal, and the semilocal search for the defect's structures."]}}